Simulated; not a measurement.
{"material": "amorphous SiO₂/largely crystalline HfO₂ with an oxide layer of 50% Mg and 50% Nb", "family": "dipole layers between amorphous silica and largely crystalline hafnia", "design": {"dopant": "Nb", "codopant": "Mg", "share": 50}, "added_cations_1e14_per_cm2": {"Mg": 3.63, "Nb": 3.63}, "method": "Learned potentials made this structure. NEP89 quenched the two films, and PET-MAD relaxed them, and then, with every mass set to 25 u, melted the middle of the stack at 5000 K, held it at 3200 K for 4.5 ps, cooled it to 1400 K in 9 ps and then to 100 K, and relaxed it. r²SCAN at 500 eV (PAW, Γ point, dipole correction) then relaxed it for up to 12 steps, towards 0.12 eV/Å. Atoms tagged 0 stayed where the potentials put them, and those tagged 2 moved as one body. The undoped stacks' and crystalline oxides' values were calculated beforehand in the DFT code, with the same PAW files. A threshold shift is the vacuum step of a blank, which is the same stack with a layer of HfO₂, less this stack's.", "check_against_measurements": "This method missed its check: for six elements, differences between mean shifts were 0.32 V off, where 0.25 was allowed and predicting no change gives 0.44. That supports a large change's direction, and not its size. The other quantities are unchecked. No measured shift was compared for Nb.", "limits": "There is no silicon channel, gate metal or fixed charge, and the layer was put at the interface by hand. The potentials have no explicit long-range electrostatics. PET-MAD's energies favour large dipoles more than r²SCAN's do, so it probably exaggerates differences between layers. The slab's free faces can set its gap. The melt's height is fixed by an assumed volume for each oxide, which the added thickness mostly repeats.", "note": "This is one small glass. Its step scatters from glass to glass by 0.6 to 1.2 V, depending on the layer, so only the mean of many is a prediction. A state's shares are as the DFT code divides it among the atoms, and another division would give other shares.", "zero_of_the_shifts": "The blank only adds HfO₂ to HfO₂, which should shift nothing, yet its vacuum step lies 0.26 ± 0.05 V from that of the stack with no layer, for an unknown cause. So the zero of these shifts is unsure by about that much, and those from the blank were mostly more negative than the measured ones. This layer's mean shift is negative from the blank and positive from the stack with no layer, so the calculation doesn't show which way it moves a threshold.", "threshold_shift_of_all_cells_V": {"mean": -0.062, "standard_error": 0.082, "cells": 128, "mean_from_the_stack_with_no_layer": 0.203}, "r2SCAN": {"vacuum_step_hafnia_less_silica_eV": -2.818, "slab_gap_eV": 2.6, "highest_filled_state_shares": {"Si": 0.04, "O": 0.94, "Hf": 0.0, "Nb": 0.0, "Mg": 0.02}, "lowest_empty_state_shares": {"Si": 0.0, "O": 0.35, "Hf": 0.08, "Nb": 0.56, "Mg": 0.01}, "threshold_shift_V": 1.422, "largest_force_left_eV_per_angstrom": 0.094, "dopants": {"Mg": {"effective_coordination_number": 4.06, "oxygen_bond_angstrom": 2.02, "share_of_its_oxygens_on_Si": 0.33, "share_of_its_oxygens_on_Hf": 0.6}, "Nb": {"effective_coordination_number": 4.73, "oxygen_bond_angstrom": 1.922, "share_of_its_oxygens_on_Si": 0.37, "share_of_its_oxygens_on_Hf": 0.58}}, "Si_O_Si_bridges": 43, "oxygens_on_one_Si": 10, "O_O_bonds": 0}, "structure_from_the_learned_potentials": {"cell_angstrom": [10.5, 10.5, 29.0], "elements": "Si O O Si O O O O O O O O O O Si O O O O Si O Si O Si O O O Si O O Si O Si Si O O O O O Si O O Si Si Si Si Si O O O O O O Si Si O O O Si Si Si Si O O O O O O Si Si O O O O Hf O O Hf Hf O O Hf O O O O O Hf Hf O O Hf Hf O O Hf O O O O O Hf O O O Hf Hf Hf O O Hf O O O Hf O O O O O O O O Hf O Hf Hf Hf Hf O O O O O O O O Hf Hf Hf Hf O O O O Nb Nb O Nb O O O O O Mg O O Mg O O Mg O O Mg O Nb", "tags": "1001111100110100100000001010110110011001000101000001100100111100111110012212212222211111122211212111212122211212122211221122112121112212122211111111111111111111111111", "positions_angstrom": [[6.179, 4.517, 9.497], [6.033, 1.217, 6.346], [3.886, 8.082, 8.662], [0.784, 3.283, 13.444], [1.52, 0.467, 11.571], [2.423, 6.975, 14.028], [9.774, 9.839, 10.599], [6.913, 3.344, 8.584], [4.447, 2.524, 8.072], [1.002, 2.716, 5.309], [1.336, 3.143, 11.923], [7.354, 1.598, 10.489], [8.086, 0.843, 8.031], [1.458, 7.685, 9.74], [3.244, 1.565, 8.602], [6.092, 9.52, 7.878], [9.662, 3.153, 13.402], [9.304, 9.105, 8.081], [6.905, 5.936, 6.074], [1.547, 9.244, 5.913], [5.449, 5.414, 8.325], [9.769, 4.477, 8.542], [0.288, 3.91, 7.441], [2.596, 6.413, 6.036], [7.548, 7.279, 12.388], [10.462, 9.365, 5.634], [7.486, 8.382, 9.977], [6.982, 0.121, 7.048], [1.118, 4.617, 14.318], [5.344, 3.864, 10.656], [2.14, 1.703, 5.924], [6.426, 1.275, 13.021], [4.669, 8.408, 11.555], [4.805, 9.402, 8.849], [7.857, 9.764, 5.98], [9.261, 3.069, 9.218], [3.119, 8.182, 11.821], [8.753, 5.523, 7.851], [1.642, 5.239, 5.438], [2.295, 1.882, 11.534], [5.622, 3.816, 6.173], [9.032, 7.354, 6.017], [8.516, 5.862, 6.287], [7.037, 7.027, 10.824], [4.952, 2.414, 6.522], [0.187, 10.118, 11.992], [9.152, 8.893, 6.445], [4.192, 6.049, 6.016], [2.104, 0.169, 5.372], [2.278, 7.878, 5.331], [9.487, 4.816, 5.426], [2.851, 2.059, 10.047], [0.735, 8.749, 12.695], [5.515, 5.344, 6.689], [2.284, 7.912, 8.413], [4.984, 9.605, 10.48], [2.138, 6.531, 7.591], [2.01, 1.713, 7.56], [9.064, 8.715, 9.657], [1.854, 7.581, 12.64], [0.489, 6.544, 10.382], [7.91, 2.159, 9.082], [3.814, 0.082, 8.44], [1.738, 9.137, 7.516], [0.243, 5.151, 9.653], [7.302, 5.577, 10.178], [5.409, 7.11, 10.946], [3.661, 1.943, 12.452], [6.767, 8.05, 13.576], [0.465, 4.179, 5.851], [3.65, 2.209, 5.574], [5.39, 8.693, 12.997], [7.192, 10.113, 23.625], [1.944, 3.102, 23.642], [7.228, 8.16, 19.549], [1.945, 10.107, 23.63], [4.388, 6.599, 23.691], [2.348, 8.444, 19.514], [5.817, 3.102, 22.151], [9.632, 3.106, 23.688], [7.192, 3.11, 23.618], [0.572, 10.108, 22.158], [9.634, 6.609, 23.682], [0.441, 4.955, 18.207], [3.433, 10.112, 19.886], [9.06, 1.088, 18.721], [1.118, 3.063, 19.945], [4.688, 3.119, 17.383], [7.077, 4.815, 19.556], [1.944, 6.609, 23.641], [4.388, 3.097, 23.686], [0.574, 3.109, 22.167], [1.98, 5.013, 19.578], [8.492, 3.431, 19.236], [9.957, 4.857, 21.873], [4.581, 6.557, 18.129], [1.98, 8.355, 21.678], [3.891, 8.438, 18.084], [6.378, 10.083, 19.753], [5.906, 6.567, 20.011], [7.229, 8.357, 21.673], [10.011, 6.831, 18.313], [9.955, 8.358, 21.867], [0.763, 6.71, 20.056], [1.984, 4.86, 21.685], [8.487, 8.358, 23.255], [3.236, 1.35, 23.264], [7.237, 1.54, 19.444], [3.237, 6.63, 19.686], [7.23, 4.865, 21.669], [2.276, 1.184, 19.564], [4.387, 10.1, 23.689], [9.005, 8.722, 18.947], [9.633, 10.108, 23.681], [8.483, 1.357, 23.252], [7.227, 1.358, 21.667], [4.038, 0.49, 14.778], [8.44, 6.324, 19.475], [9.956, 1.36, 21.868], [4.701, 1.35, 21.867], [9.184, 9.657, 16.433], [6.016, 3.132, 20.092], [4.706, 4.854, 21.876], [3.236, 8.349, 23.264], [3.719, 1.593, 18.251], [6.133, 0.69, 14.867], [8.484, 4.857, 23.256], [10.277, 10.083, 18.078], [5.818, 10.103, 22.156], [3.6, 4.455, 18.572], [0.992, 1.253, 17.952], [7.454, 9.378, 14.3], [1.98, 1.362, 21.679], [4.704, 8.351, 21.873], [6.218, 1.783, 17.851], [7.194, 6.608, 23.634], [9.705, 0.419, 12.92], [0.575, 6.608, 22.164], [5.823, 6.604, 22.161], [3.239, 4.85, 23.269], [10.221, 2.886, 18.347], [6.092, 4.878, 17.748], [9.967, 3.181, 16.439], [3.059, 3.433, 16.023], [7.9, 1.469, 15.406], [2.867, 5.276, 14.875], [8.746, 3.035, 15.074], [0.855, 10.1, 19.969], [7.644, 8.66, 16.202], [3.888, 4.309, 13.775], [6.254, 9.885, 16.596], [3.831, 6.046, 16.338], [6.696, 7.206, 14.965], [7.581, 4.368, 15.182], [7.14, 5.829, 16.282], [5.288, 2.511, 15.461], [9.575, 7.291, 10.258], [4.839, 10.253, 18.24], [8.772, 6.976, 16.699], [6.496, 7.615, 17.709], [5.543, 2.196, 11.509], [1.121, 6.343, 11.851], [0.94, 8.335, 17.956], [8.115, 0.953, 12.115], [1.6, 2.085, 14.232], [3.511, 2.218, 14.471]]}, "structure_after_r2SCAN": {"cell_angstrom": [10.5, 10.5, 29.0], "elements": "Si O O Si O O O O O O O O O O Si O O O O Si O Si O Si O O O Si O O Si O Si Si O O O O O Si O O Si Si Si Si Si O O O O O O Si Si O O O Si Si Si Si O O O O O O Si Si O O O O Hf O O Hf Hf O O Hf O O O O O Hf Hf O O Hf Hf O O Hf O O O O O Hf O O O Hf Hf Hf O O Hf O O O Hf O O O O O O O O Hf O Hf Hf Hf Hf O O O O O O O O Hf Hf Hf Hf O O O O Nb Nb O Nb O O O O O Mg O O Mg O O Mg O O Mg O Nb", "tags": "1001111100110100100000001010110110011001000101000001100100111100111110012212212222211111122211212111212122211212122211221122112121112212122211111111111111111111111111", "positions_angstrom": [[6.164, 4.513, 9.498], [6.033, 1.217, 6.346], [3.886, 8.082, 8.662], [0.721, 3.267, 13.454], [1.471, 0.473, 11.573], [2.414, 6.98, 14.011], [9.727, 9.836, 10.613], [6.902, 3.342, 8.593], [4.447, 2.524, 8.072], [1.002, 2.716, 5.309], [1.285, 3.126, 11.939], [7.331, 1.594, 10.483], [8.086, 0.843, 8.031], [1.445, 7.696, 9.736], [3.244, 1.565, 8.602], [6.092, 9.52, 7.878], [9.602, 3.148, 13.429], [9.304, 9.105, 8.081], [6.905, 5.936, 6.074], [1.547, 9.244, 5.913], [5.449, 5.414, 8.325], [9.769, 4.477, 8.542], [0.288, 3.91, 7.441], [2.596, 6.413, 6.036], [7.517, 7.287, 12.399], [10.462, 9.365, 5.634], [7.47, 8.371, 9.979], [6.982, 0.121, 7.048], [1.086, 4.618, 14.289], [5.318, 3.871, 10.656], [2.14, 1.703, 5.924], [6.384, 1.262, 13.034], [4.644, 8.41, 11.544], [4.805, 9.402, 8.849], [7.857, 9.764, 5.98], [9.251, 3.072, 9.225], [3.093, 8.196, 11.802], [8.753, 5.523, 7.851], [1.642, 5.239, 5.438], [2.251, 1.879, 11.525], [5.622, 3.816, 6.173], [9.032, 7.354, 6.017], [8.516, 5.862, 6.287], [7.013, 7.021, 10.826], [4.952, 2.414, 6.522], [0.144, 10.12, 12.001], [9.152, 8.893, 6.445], [4.192, 6.049, 6.016], [2.104, 0.169, 5.372], [2.278, 7.878, 5.331], [9.487, 4.816, 5.426], [2.846, 2.046, 10.055], [0.717, 8.759, 12.704], [5.515, 5.344, 6.689], [2.284, 7.912, 8.413], [4.984, 9.607, 10.482], [2.138, 6.531, 7.591], [2.01, 1.713, 7.56], [9.049, 8.708, 9.65], [1.833, 7.592, 12.625], [0.483, 6.548, 10.371], [7.904, 2.158, 9.079], [3.814, 0.082, 8.44], [1.738, 9.137, 7.516], [0.24, 5.153, 9.655], [7.286, 5.569, 10.196], [5.386, 7.104, 10.96], [3.605, 1.952, 12.468], [6.714, 8.05, 13.573], [0.465, 4.179, 5.851], [3.65, 2.209, 5.574], [5.347, 8.706, 12.997], [7.019, 10.117, 23.646], [1.772, 3.106, 23.664], [7.037, 8.155, 19.562], [1.772, 10.11, 23.651], [4.215, 6.602, 23.712], [2.167, 8.45, 19.527], [5.644, 3.106, 22.172], [9.459, 3.109, 23.71], [7.019, 3.113, 23.64], [0.399, 10.111, 22.18], [9.461, 6.613, 23.703], [0.268, 4.966, 18.237], [3.238, 10.132, 19.888], [8.864, 1.088, 18.694], [0.925, 3.066, 19.967], [4.511, 3.126, 17.393], [6.914, 4.812, 19.576], [1.771, 6.613, 23.662], [4.215, 3.1, 23.707], [0.401, 3.112, 22.189], [1.803, 5.018, 19.594], [8.315, 3.418, 19.273], [9.784, 4.86, 21.894], [4.412, 6.565, 18.145], [1.808, 8.358, 21.7], [3.72, 8.446, 18.11], [6.193, 10.077, 19.807], [5.722, 6.556, 20.034], [7.056, 8.36, 21.695], [9.828, 6.823, 18.343], [9.782, 8.362, 21.888], [0.583, 6.713, 20.086], [1.811, 4.863, 21.707], [8.314, 8.361, 23.277], [3.063, 1.353, 23.285], [7.059, 1.535, 19.469], [3.049, 6.641, 19.701], [7.057, 4.868, 21.691], [2.062, 1.193, 19.574], [4.214, 10.103, 23.71], [8.794, 8.736, 18.927], [9.46, 10.111, 23.703], [8.31, 1.361, 23.274], [7.054, 1.361, 21.688], [3.955, 0.482, 14.76], [8.265, 6.342, 19.526], [9.783, 1.364, 21.89], [4.528, 1.354, 21.888], [9.082, 9.61, 16.402], [5.84, 3.141, 20.118], [4.533, 4.857, 21.897], [3.063, 8.352, 23.286], [3.488, 1.637, 18.264], [6.044, 0.662, 14.863], [8.311, 4.86, 23.277], [10.086, 10.083, 18.058], [5.645, 10.106, 22.177], [3.42, 4.487, 18.571], [0.789, 1.265, 17.949], [7.401, 9.36, 14.323], [1.807, 1.365, 21.7], [4.531, 8.354, 21.894], [5.986, 1.714, 17.918], [7.021, 6.612, 23.656], [9.65, 0.405, 12.933], [0.402, 6.611, 22.185], [5.65, 6.607, 22.182], [3.066, 4.854, 23.29], [10.027, 2.889, 18.341], [5.951, 4.844, 17.765], [9.713, 3.299, 16.468], [2.955, 3.46, 16.013], [7.78, 1.476, 15.459], [2.825, 5.277, 14.846], [8.576, 3.052, 15.034], [0.662, 10.108, 19.981], [7.521, 8.616, 16.223], [3.861, 4.294, 13.777], [6.158, 9.861, 16.604], [3.782, 6.05, 16.326], [6.594, 7.205, 14.962], [7.372, 4.356, 15.065], [6.948, 5.769, 16.247], [5.176, 2.472, 15.506], [9.566, 7.292, 10.266], [4.663, 10.291, 18.253], [8.59, 6.902, 16.74], [6.325, 7.594, 17.731], [5.529, 2.206, 11.494], [1.107, 6.351, 11.846], [0.752, 8.325, 17.986], [8.048, 0.845, 12.078], [1.523, 2.073, 14.259], [3.435, 2.218, 14.456]]}, "run_times": ["melt and quench of 2 cells with the learned potential PET-MAD, 64 runs (166 atoms): 3,460 to 5,289 s each on 4 vCPUs (AMD EPYC).", "r²SCAN relaxation, 128 runs (166 atoms): 103 to 1,461 s each on 16 vCPUs (AMD EPYC, Intel Xeon).", "HSE06 single point, 4 runs (166 atoms): 423 to 511 s each on 16 vCPUs (AMD EPYC)."]}